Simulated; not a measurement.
{"film": "amorphous SiOₓ with x = 1.5", "guest": "Sn", "charge": "0", "method": "Plane-wave PAW DFT in our DFT code, at Γ, in fixed periodic cells with one added atom of the guest. Many starts were proposed by a learned potential, and r²SCAN found every structure here, with a cutoff of 330 eV, coarse grids and a held total spin. Energies are single points at those structures, with a free spin and the program's search for lower electronic states, in r²SCAN, r²SCAN+rVV10 and PBEsol at 570 eV, and in HSE06 and DD-PBE0 at 510 eV. (The cutoffs are smooth, and the program's warnings quote their upper ends, 10% higher.) Another method may prefer another site, spin or path than r²SCAN's. DD-PBE0 is PBE0 with 1/ε∞ of exact exchange, here 0.39. A full shell with a wide gap was tested for a magnetic state only in r²SCAN. There is no spin–orbit coupling, and no thermal or zero-point term. A cell's highest filled and lowest empty Kohn–Sham levels are given where they lie at the guest, shifted for its images, which can put them outside the gap.", "cells": "The film is modelled by 5 periodic cells, with no surface, which were chosen from 12 for a low energy and a wide gap. Each was built from chosen groups, with no dangling bond, by Wooten, Winer and Weaire's bond switching on our own rough springs, at a chosen 2.2 g/cm³, so its chemistry is assumed, and a deposited film has more defects. The learned potential PET-MAD-S 1.6 then relaxed each, with or without a brief anneal, and kept whichever of 60 or more local disturbances lowered it, and r²SCAN+rVV10 relaxed it to zero stress. This record uses 2 of them.", "check_against_measurements": "This film and charge haven't been checked. In the method's main check, which it missed, singly charged ions' barriers in SiO₂ and As₂Se₃ were about a quarter too low. Six looser comparisons were from 56% too low to 31% too high, and four disputed or doubtful measurements were missed by factors of 2 to 9.", "known_errors": "Cells' barriers scatter by a median 21% of their mean. A missed chain leaves a barrier too high, and a missed site too low. Searched twice as hard from another seed, 11 barriers under 2.8 eV moved by a mean of 7% (37% at worst). Higher ones are usually too high: 11 moved by a mean of 12% (39% at worst), mostly downwards. The RPA, at r²SCAN's structures, differed from 113 full shells' barriers by a mean of 4%, and VASP's r²SCAN from 14 barriers by 1%. In cells four times as large, 9 barriers at charge +1 moved by a mean of 1.4%, and 3 other saddles weren't found again. Real films have rarer and deeper traps, and other defects, than a few small cells do.", "film_alone": {"atoms_in_a_cell": {"Si": 44, "O": 66}, "density_g_per_cm3": 2.22, "r²SCAN_permittivity_at_Γ_as_a_median_of_three_cells": {"static": 4.45, "optical": 2.58}, "gap_at_Γ_eV": {"r²SCAN": 3.25, "r²SCAN+rVV10": 3.2, "PBEsol": 2.83, "HSE06": 4.02, "DD-PBE0": 5.84}}, "definitions": "A cell's barrier is the highest top on the lowest chain of hops found that takes the guest from its lowest site to a site at least 10 Å away, and counts from the lowest site. The search, in r²SCAN, pulled the guest from the low sites in many directions, ran elastic bands between some of them, converged the saddles that mattered, and relaxed to both sides of each. The other methods were run only at the first site and r²SCAN's one or two highest tops, so they can miss their own highest. It's that atom's own barrier, with no field and no other defect. The charge is the whole cell's, and the barrier has no correction for its images. The film's strain energy is that of its atoms as they stand, with the guest taken away, over the untouched film. Its lasting change compares the last site with the first, each emptied and relaxed. Two of the film's atoms count as bonded up to 0.33 Å over their covalent radii's sum, unless both are Si, Ge, B or P and they share two or more N, O or C neighbours. A bond is listed as broken or made only if their distance also changes by over 0.5 Å, and a metal's contacts with metals, Si or Ge aren't listed.", "this_charge's_mean_energy_over_the_stablest_at_mid-gap_eV": {"r²SCAN": 0.0, "HSE06": 0.0}, "mean_barrier_eV": {"r²SCAN": 1.6, "r²SCAN+rVV10": 1.58, "PBEsol": 1.09, "HSE06": 1.65, "DD-PBE0": 1.82}, "methods_spread_percent_of_r²SCAN's": 46, "methods_agree_on_the_cells'_order": true, "rates": {"about": "log₁₀ of the rate a second of such a move, from each method's mean barrier, with an assumed prefactor of 10¹³ a second, no field, and the film and the charge unchanged. An error of 0.2 eV is 1.5 powers of ten at 400 °C.", "100 °C": {"r²SCAN": -8.6, "r²SCAN+rVV10": -8.3, "PBEsol": -1.7, "HSE06": -9.3, "DD-PBE0": -11.6, "r²SCAN's_slowest_and_fastest_cells": [-10.5, -6.9]}, "400 °C": {"r²SCAN": 1.0, "r²SCAN+rVV10": 1.2, "PBEsol": 4.8, "HSE06": 0.6, "DD-PBE0": -0.6, "r²SCAN's_slowest_and_fastest_cells": [0.0, 2.0]}}, "by_cell": {"cell 1": {"search": "178 pulls and 5 bands met 28 sites and 11 converged saddles, in 6,404 force calls, of which the last 3,638 gained little or nothing.", "barrier_eV": {"r²SCAN": 1.74, "r²SCAN+rVV10": 1.72, "PBEsol": 1.11, "HSE06": 1.8, "DD-PBE0": 1.96}, "r²SCAN": {"lowest_site": {"film's_bonds_changed": "none", "neighbours_Å": "O 2.63", "cell's_moment_μB": 2.0, "guest's_Hirshfeld_moment_μB": 1.28, "highest_filled_level": {"over_the_film's_valence_edge_eV": 1.92, "share_on_the_guest": 0.64}, "film's_strain_energy_eV": 0.11, "atoms_within_3.6_Å_of_the_guest_xyz": "O 2.54 0.65 -0.21; O -2.26 -1.71 -0.99; O -2.41 1.95 -1.20; Si -1.96 -1.07 -2.49; Si -1.79 1.26 -2.56; O 1.54 -2.45 1.84; O 1.94 2.29 1.66; O 2.94 -1.92 -0.35; Si 0.41 1.85 -3.00; Si 2.82 2.17 0.31; Si 3.41 -0.52 -0.98"}, "highest_top": {"distance_from_the_lowest_site_Å": 7.9, "film's_bonds_changed_since_then": "none", "neighbours_Å": "O 2.33, Si 2.94", "cell's_moment_μB": 0.0, "film's_strain_energy_eV": 0.96, "atoms_within_3.6_Å_of_the_guest_xyz": "O -1.84 -0.55 1.31; O 1.19 -1.24 -2.10; O 2.37 0.15 1.37; Si -2.50 -1.20 -0.13; Si -0.79 -1.08 2.54; Si 1.43 2.12 -1.45; Si 2.49 1.56 0.52; O -2.77 0.03 -1.17; Si 0.99 0.24 -2.84; Si 1.48 -0.35 2.69; O 0.27 3.21 -1.03; Si -1.33 -3.03 -0.82; O -0.52 0.33 -3.45; Si 0.54 -2.75 -2.17"}, "hops": [{"top_eV": 1.11, "neighbours_at_the_top_Å": "O 2.44, O 2.59", "next_site_eV": 0.89, "neighbours_there_Å": "O 2.45, O 2.51", "guest_moves_Å": 5.9, "film's_largest_move_Å": 0.6, "lesser_sites_passed": 1}, {"top_eV": 1.74, "neighbours_at_the_top_Å": "O 2.33, Si 2.94", "next_site_eV": 0.28, "neighbours_there_Å": "O 2.38", "guest_moves_Å": 4.6, "film's_largest_move_Å": 0.4}, {"top_eV": 1.35, "top_is": "a site with next to no barrier beside it", "neighbours_at_the_top_Å": "O 2.39, Si 2.88", "next_site_eV": 1.35, "neighbours_there_Å": "O 2.39, Si 2.88", "guest_moves_Å": 2.4, "film's_largest_move_Å": 0.3}], "film's_bonds_changed_at_the_end": "none", "lasting_change_in_the_film_eV": 0.0}}, "cell 2": {"search": "230 pulls and 10 bands met 66 sites and 19 converged saddles, in 8,277 force calls, of which the last 3,681 gained little or nothing.", "barrier_eV": {"r²SCAN": 1.47, "r²SCAN+rVV10": 1.45, "PBEsol": 1.07, "HSE06": 1.5, "DD-PBE0": 1.68}, "r²SCAN": {"lowest_site": {"film's_bonds_changed": {"broken": {"Si–O": 1}}, "neighbours_Å": "O 2.02, Si 2.63", "cell's_moment_μB": 0, "highest_filled_level": {"over_the_film's_valence_edge_eV": 0.32, "share_on_the_guest": 0.25}, "lowest_empty_level": {"over_the_film's_valence_edge_eV": 2.1, "share_on_the_guest": 0.43}, "film's_strain_energy_eV": 4.25, "atoms_within_3.6_Å_of_the_guest_xyz": "O -1.13 0.80 1.47; Si -1.68 -2.01 0.25; O 1.69 -0.27 2.13; Si 2.95 0.15 1.10; Si -2.14 2.02 1.45; O 1.70 2.96 -0.30; O -1.76 3.01 0.23; O -2.54 -0.02 -2.43; O -2.32 -2.38 -1.25"}, "highest_top": {"distance_from_the_lowest_site_Å": 7.9, "film's_bonds_changed_since_then": {"made": {"Si–O": 1}}, "neighbours_Å": "O 2.33, O 2.64, O 2.65, Si 2.73", "cell's_moment_μB": 0, "highest_filled_level": {"over_the_film's_valence_edge_eV": 1.0, "share_on_the_guest": 0.27}, "lowest_empty_level": {"over_the_film's_valence_edge_eV": 2.54, "share_on_the_guest": 0.4}, "film's_strain_energy_eV": 2.1, "atoms_within_3.6_Å_of_the_guest_xyz": "O 1.50 -1.72 0.47; O -1.19 -0.77 2.23; O -2.07 0.78 -1.45; Si -0.21 -2.72 0.13; Si 2.36 -0.93 1.61; Si -2.01 -1.90 1.26; O 2.50 1.68 -0.58; O -2.94 -1.02 0.24; Si -2.86 -0.65 -1.33; Si 2.82 1.31 0.98; O 1.42 -0.89 2.96; O 0.51 2.62 -2.14; O -2.08 -1.73 -2.23; Si -0.12 -0.88 3.48; Si 2.05 2.11 -2.06"}, "hops": [{"top_eV": 0.9, "neighbours_at_the_top_Å": "O 2.29, Si 2.54, Si 3.06", "next_site_eV": 0.53, "neighbours_there_Å": "O 2.53, Si 2.94", "guest_moves_Å": 1.3, "film's_largest_move_Å": 1.1, "lesser_sites_passed": 1}, {"top_eV": 0.98, "neighbours_at_the_top_Å": "none (the nearest is O at 2.74)", "next_site_eV": 0.8, "neighbours_there_Å": "O 2.40, Si 2.86", "guest_moves_Å": 5.1, "film's_largest_move_Å": 0.6, "lesser_sites_passed": 1}, {"top_eV": 1.26, "neighbours_at_the_top_Å": "O 2.43, O 2.53", "next_site_eV": 1.07, "neighbours_there_Å": "O 2.38, O 2.61", "guest_moves_Å": 2.6, "film's_largest_move_Å": 0.7}, {"top_eV": 1.47, "neighbours_at_the_top_Å": "O 2.33, O 2.64, O 2.65, Si 2.73", "next_site_eV": 0.35, "neighbours_there_Å": "O 2.04, O 2.63, Si 2.71", "guest_moves_Å": 2.7, "film's_largest_move_Å": 1.1}, {"top_eV": 1.24, "neighbours_at_the_top_Å": "O 2.01, Si 2.70", "next_site_eV": 1.11, "neighbours_there_Å": "O 2.04, Si 2.71", "guest_moves_Å": 1.8, "film's_largest_move_Å": 1.6}], "film's_bonds_changed_at_the_end": {"broken": {"Si–O": 1}, "made": {"Si–O": 1}}, "lasting_change_in_the_film_eV": 0.0}}}, "doubts": ["Some of these results are doubtful; see the notes after them."], "notes_on_the_results": {"doubts": ["At the lowest site in cell 1, in PBEsol, much of the spin lies in the film, away from the guest.", "At the highest top in cell 1, the state in r²SCAN, r²SCAN+rVV10, PBEsol, HSE06 and DD-PBE0 has a moment of about 0 μB, but the structure was found with 2.", "At the highest top in cell 1, the program questions the state or energy in r²SCAN, r²SCAN+rVV10 and PBEsol (unconfirmed_state)."]}, "run_times": ["further relaxations at one charge, in r²SCAN at the searches' cutoff, in our DFT code (111 atoms): 184 s on one H100.", "a stretch of the search for hops, in r²SCAN at the searches' cutoff, in our DFT code (111 atoms): 1,220 s on one H100.", "single points in r²SCAN, with the search for lower states, in our DFT code, 5 runs (110 to 111 atoms): 118 to 1,865 s each on 8 vCPUs (AMD EPYC 9755, Intel Xeon).", "single points in r²SCAN, then r²SCAN+rVV10, then PBEsol, with the search for lower states, in our DFT code, 4 runs (111 atoms): 313 to 1,006 s each on 8 vCPUs (AMD EPYC 9755, Intel Xeon).", "single points in HSE06, then DD-PBE0, with the search for lower states, in our DFT code, 4 runs (111 atoms): 27 to 39 s each on one H100.", "relaxations of the film with the guest taken out, in r²SCAN at the searches' cutoff, in our DFT code, 2 runs (110 atoms): 173 to 189 s each on 4 vCPUs (AMD EPYC, AMD EPYC 9755).", "further relaxations at one charge, in r²SCAN at the searches' cutoff, in our DFT code (111 atoms): 2,342 s on 8 vCPUs (Intel Xeon).", "a stretch of the search for hops, in r²SCAN at the searches' cutoff, in our DFT code, 2 runs (111 atoms): 2,746 to 7,390 s each on 16 vCPUs (AMD EPYC, Intel Xeon)."]}